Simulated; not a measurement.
{"formula": "CdS", "space_group": "P6_3mc", "property": "the electronic and static permittivities, Born charges and optical vibrations at Γ", "method": {"name": "the dielectric response, starting from the crystal as relaxed in LDA", "program": "our DFT code", "run_in": "LDA", "as_run": ["Our DFT code calculated the response to a field and the vibrations at Γ by perturbation theory in LDA, for the relaxed crystal. The k-mesh may be coarse for the vibrations. It wasn't refined further, since a small error in their forces would change the static permittivity by under 4%."], "by_quantity": ["birefringence: LDA, of the electrons alone, at long wavelengths; in size", "refractive index: LDA, of the electrons alone, at long wavelengths"], "in_general": "Perturbation theory gives the electronic permittivity and, except in most magnets, the Born charges. Where it can't take the ground state's functional, another stands in. Harmonic vibrations give the ions' part. Against measurements, r²SCAN's electronic permittivity was typically 5% off (HSE06's 2%), at worst 31% high or 66% low, and the top frequency 3%. Across 120 crystals, r²SCAN's static permittivity was typically 4% off below 20, and 21% above. Our DFT code gives the electrons' response and force constants. A repeat uses VASP. Our own scripts take slopes where runs give only forces or Berry phases, impose symmetry and sum rules, find the modes, and apply Gonze and Lee's formulas.", "caveats": ["In our tests r²SCAN's ε∞ was 7% above measurement in GaAs, but 29% in Cu₂O, whose band edge has d states."]}, "notes": ["Our DFT code calculated the response to a field and the vibrations at Γ by perturbation theory in LDA, for the relaxed crystal. The k-mesh may be coarse for the vibrations. It wasn't refined further, since a small error in their forces would change the static permittivity by under 4%."], "caution": "Some of these results are doubtful; see the notes after them.", "structure": {"cell": {"a": 4.075, "c": 6.636}, "sites": [["Cd", "2b", "1/3", "2/3", 0], ["S", "2b", "1/3", "2/3", 0.3761]], "relaxed_in": "LDA", "starting_structure": "a measured one from the Crystallography Open Database"}, "values": {"electronic_permittivity": 6.43, "static_permittivity": 9.5, "refractive_index": 2.536, "birefringence": 0.017, "lowest_optical_vibration_at_Γ_in_cm⁻¹": 42, "highest_vibration_at_Γ_without_the_longitudinal_shift_in_cm⁻¹": 307, "highest_vibration_at_Γ_with_the_longitudinal_shift_in_cm⁻¹": 307}, "notes_on_the_results": {"notes": ["Electronic permittivity ε∞, with the ions held: 6.40 in the plane of a and b and 6.49 along c, with a mean of 6.43. Well below the gap and above the vibrations, the mean gives a refractive index of 2.536, and the birefringence is 0.017, with the higher index for a field along c. In LDA, whose gaps are usually too narrow, the least direct gap is only 1.03 eV, so the index and the figures that follow from it may be too large. In our tests r²SCAN's ε∞ was 7% above measurement in GaAs, but 29% in Cu₂O, whose band edge has d states.", "Born charges in e, as means over directions: Cd +2.10, S −2.10. For a shift and a field along c they are +2.16 and −2.16.", "Static permittivity, with the ions free and the cell held: 9.28 in the plane of a and b and 9.81 along c, with a mean of 9.46. Of the 3.02 that the ions add to the mean, 1.92 comes from the vibration at 248 cm⁻¹ (kinetic energy 78% S and 22% Cd) and 1.11 from that at 241 cm⁻¹ (78% S and 22% Cd). The polar vibrations' mean frequency, weighted by what each adds and taken over inverse squares, is 245 cm⁻¹.", "Optical vibrations at Γ, without the longitudinal shift, in cm⁻¹: 42 (×2), 137, 241*, 248* (×2), 261 (×2), 307. Those marked * are infrared-active. The lowest one's kinetic energy is 83% Cd and 17% S, and the highest one's 97% S. With the field that a long polar wave brings, the polar vibrations reach 298 cm⁻¹ at most, so the highest frequency is still the 307 of one that isn't polar."], "on_the_method": {"caveats": ["In LDA, whose gaps are usually too narrow, the least direct gap is only 1.03 eV, so the index and the figures that follow from it may be too large."]}}, "run_times": {"this_calculation": ["Our DFT code, LDA DFPT Γ-point phonons, permittivity and Born charges with their ground state (4 atoms, 320 k-points, 1,152-point k-mesh for the field's response in a reduced basis): 64 s on 4 vCPUs (Intel Xeon)."]}}